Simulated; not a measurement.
{"formula": "V2Fe5", "space_group": "I4/mmm", "property": "band gap", "method": {"name": "HSE06, without phonons or spin–orbit coupling", "program": "dft", "known_error": "In our tests HSE06 closed several narrow gaps, of up to 0.3 eV, and an optical one of 0.75 eV. A zero can also be false where the real crystal has a lower symmetry."}, "notes": ["The remaining notes are on the crystal's structure and ground state.", "r²SCAN puts the magnetic metals Cr, Fe and Co too low in energy beside many of their compounds, so one that has been made can seem unstable, most of all where that element is among its competing phases.", "r²SCAN can give a metal moments that are too large, or that the real one lacks, and can choose the wrong order."], "structure": {"cell": {"a": 2.918, "c": 19.906}, "sites": [["V", "4e", 0, 0, 0.2892], ["Fe", "2a", 0, 0, 0], ["Fe", "4e", 0, 0, 0.1416], ["Fe", "4e", 0, 0, 0.4306]], "relaxed_in": "r²SCAN", "starting_structure": "a calculated one from the Alexandria database"}, "values": {"band_gap_eV": 0.0}, "ground_state": {"method": "r²SCAN", "program": "dft", "energy_above_hull_meV_per_atom": 51, "band_gap_eV": 0.0, "magnetic_order": "antiferromagnetic"}, "run_times": {"this_property": ["HSE06 single point with band energies (14 atoms, 98 k-points, bands at 9 k-points, spin-polarised): 50 s on 16 vCPUs (AMD EPYC).", "HSE06 single point (14 atoms, 98 k-points, spin-polarised): 22 s on 16 vCPUs (AMD EPYC).", "Together these used 19 vCPU-minutes."]}}